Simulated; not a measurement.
{"formula": "La2Y3Sn4", "space_group": "P2_1/c", "property": "Mössbauer parameters", "of": {"nucleus": "119Sn"}, "method": {"name": "r²SCAN", "program": "dft", "known_error": "In our tests its isomer shifts missed 27 measured ones by 0.12 mm/s on average, and its splittings were typically a quarter off, and too large for tin(II)."}, "notes": ["The parameters are for atoms at rest. Velocities are for the γ ray of 23.87 keV. The splitting has the sign of eQVzz, for the excited level's tabulated quadrupole moment Q of −132 mb (Stone, IAEA, INDC(NDS)-0833, 2021). A site's number counts its element's sites in the structure's order.", "The isomer shift is against CaSnO₃ or SnO₂, from the density at the nucleus by a straight line that is fitted to the measured shifts of 27 sites. How well it ranks similar crystals hasn't been tested.", "Spin–orbit coupling is left out, which can move the gradients at and beside Sn. In our tests it moved some heavy elements' by next to nothing, and Bi's in Bi₂Se₃ by over half."], "structure": {"cell": {"a": 8.456, "b": 8.399, "c": 8.186, "beta": 111.02}, "sites": [["La", "4e", 0.3064, 0.1795, 0.4384], ["Y", "2a", 0, 0, 0], ["Y", "4e", 0.2541, 0.6631, 0.261], ["Sn", "4e", 0.006, 0.1345, 0.6355], ["Sn", "4e", 0.414, 0.5413, 0.6613]], "relaxed_in": "r²SCAN", "starting_structure": "a calculated one from the Alexandria database"}, "values": {"sites": {"Sn1": {"isomer_shift_mm_per_s": 1.84, "quadrupole_splitting_mm_per_s": -1.12, "Vzz_1e21_V_per_m2": 13.0, "asymmetry": 0.47, "Vzz_axis": "towards a neighbouring Sn"}, "Sn2": {"isomer_shift_mm_per_s": 1.87, "quadrupole_splitting_mm_per_s": -0.86, "Vzz_1e21_V_per_m2": 9.7, "asymmetry": 0.63, "Vzz_axis": "at 54° to its shortest bond (to Y)"}}, "mean_isomer_shift_mm_per_s": 1.85}, "ground_state": {"method": "r²SCAN", "program": "dft", "energy_above_hull_meV_per_atom": 0, "magnetic_order": "none"}, "notes_on_the_results": {"notes": ["By Löwdin's projections, Sn1's valence shell holds 1.36 s and 3.19 p electrons, of which the p orbital along the axis of Vzz holds 0.93 electrons, and the two across it 1.13 each on average; Sn2's valence shell holds 1.39 s and 3.25 p electrons, of which the p orbital along the axis of Vzz holds 0.99 electrons, and the two across it 1.13 each on average. These counts move charge from anions to cations, so they compare only between sites with like neighbours, and to about 0.03 electron. In our tests such counts followed large changes of a gradient, but not always those of about 10%. In a few test crystals an s electron was worth about +3.6 mm/s of shift, and a p electron −0.4."]}, "run_times": {"this_property": ["r²SCAN single point with electric field gradients, 2 runs (18 atoms): 24 s (180 k-points) and 25 s (352 k-points) on 16 vCPUs (AMD EPYC).", "r²SCAN single point (18 atoms, 180 k-points): 76 s on 16 vCPUs (Intel Xeon).", "Together these used 33 vCPU-minutes."]}}